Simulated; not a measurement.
{"formula": "La2NiPtO6", "space_group": "P2_1/c", "property": "effective masses", "method": {"name": "r²SCAN+U without spin–orbit coupling or phonons, as the bare bands' conductivity masses, averaged over each edge's carriers at 300 K", "program": "The DFT code and BoltzTraP2 26.3.1", "known_error": "We have no test on magnets, whose masses depend strongly on the functional and the U."}, "notes": ["A carrier's mass is the harmonic mean over directions.", "The distance to the next band is the least at one k-point, among the states within 0.1 eV of the edge.", "Spin–orbit coupling on its heavy atoms can change the masses markedly.", "The moments are held in their order, which a real crystal may have lost at 300 K. Another order, even of nearly the same energy, can halve or double a heavy mass.", "These masses can depend strongly on the U, and with the same U two codes differed by a quarter in one of our tests. Real carriers in such a crystal may hop as small polarons, which are left out.", "The remaining notes are on the crystal's structure and ground state.", "In our tests on oxides of divalent Mn or Ni, the gap in r²SCAN with a U was mostly too narrow, by up to 1.8 eV.", "With spin–orbit coupling a gap in r²SCAN+U is usually too narrow, so it needn't be nearer the real one than the gap without.", "r²SCAN+U can choose the wrong magnetic order, or give one to a crystal that really has none."], "caution": "The crystal's structure or ground state is in some doubt; see the notes after the results.", "values": {"electron_mass_mₑ": 1.9, "electron_masses_by_direction_mₑ": {"along b": 1.8, "at 3° from c": 1.9, "at 3° from the normal to the bc plane": 2.0}, "electron_density_of_states_mass_mₑ": 5.4, "effective_density_of_conduction_states_at_300_K_per_cm3": 3.1e+20, "distance_to_the_next_conduction_band_of_its_spin_eV": 0.0, "hole_mass_mₑ": 2.6, "hole_masses_by_direction_mₑ": {"along b": 2.3, "at 23° from a": 2.6, "at 23° from the normal to the ab plane": 3.2}, "hole_density_of_states_mass_mₑ": 4.0, "effective_density_of_valence_states_at_300_K_per_cm3": 2e+20, "distance_to_the_next_valence_band_of_its_spin_eV": 0.0}, "structure": {"cell": {"a": 5.571, "b": 5.671, "c": 9.664, "beta": 125.09}, "sites": [["La", "4e", 0.2386, 0.0489, 0.7495], ["Ni", "2a", 0, 0, 0], ["Pt", "2d", 0.5, 0, 0.5], ["O", "4e", 0.1616, 0.2046, 0.4539], ["O", "4e", 0.251, 0.7092, 0.4533], ["O", "4e", 0.3385, 0.0201, 0.2516]], "relaxed_in": "r²SCAN+U (U = 2.4 eV on Ni)", "starting_structure": "a calculated one from the Open Quantum Materials Database"}, "ground_state": {"method": "r²SCAN+U", "program": "dft", "energy_above_hull_meV_per_atom": 0, "magnetic_order": "antiferromagnetic"}, "notes_on_the_results": {"notes": ["Two bands of one spin meet at the valence top.", "The magnetic cell is twice as large as the crystal's primitive cell. That folds the bands, so the next band can be the same one, brought from another wavevector.", "The remaining notes are on the crystal's structure and ground state.", "The ground state's band edges weren't searched for again with spin–orbit coupling, so its gap with that may be too wide."]}, "run_times": {"this_property": ["r²SCAN+U single point with band energies, 9 runs (40 atoms, 80 k-points, spin-polarised): from 64 s (bands at 39 k-points) to 3.9 min (bands at 267 k-points) on 16 vCPUs, summing to 24 min.", "BoltzTraP2, band interpolation and Boltzmann transport (40 atoms, 32 bands, 680 irreducible k-points): 39 s on 4 vCPUs (AMD EPYC).", "Together these used 6.4 vCPU-hours."]}}